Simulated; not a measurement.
{"formula": "K3BeCl5", "space_group": "I4/mcm", "property": "orbital make-up of the electronic states", "method": {"name": "r²SCAN+rVV10, with Löwdin's projections of the states", "program": "our DFT code", "known_error": "In our tests on 61 crystals, our DFT code and VASP agreed within 0.05 eV on a centre and 1 point on a share nine times in ten, but another choice of orbitals often changes a share by 10 to 60% of itself, and typically moves a centre by 0.1 eV, or by 0.3 for an early metal's d and 0.7 for a metal's p."}, "notes": ["Our DFT code projects the states on free atoms' orbitals, made orthogonal by Löwdin's method, and our own script averages over energy, so counts and shares are approximate.", "A shell's centre is the mean energy of the middle 80% of its filled states, over all its element's atoms, and its marks are the means around their 10% and 90% points. Its count includes its share of the bonds, so a formally empty shell has one too.", "Energies are from the valence-band top, and states are counted down to −17 eV. A shell may have gaps between its marks, so its centre is a mean and needn't be a level. Weight in a distant band can pull a mark far out, and the centre too.", "The shares of the highest filled and the lowest empty state are means over any states that are degenerate with them. Those within 0.3 eV can differ, since a flatter band nearby can outweigh that state.", "The remaining notes are on the crystal's structure and ground state.", "The gap of a halide in r²SCAN+rVV10 is typically 25 to 35% too narrow, by our tests."], "caution": "Some of these results are doubtful; see the notes after them.", "values": {"filled_shells": {"K 3p": {"electrons_per_atom": 6.0, "centre_eV": -11.44, "lower_mark_eV": -11.6, "upper_mark_eV": -11.3}, "Cl 3p": {"electrons_per_atom": 5.6, "centre_eV": -1.4, "lower_mark_eV": -3.2, "upper_mark_eV": -0.3}}, "shares_within_0.3_eV_of_the_valence_band_top_percent": {"Cl 3p": 98, "the rest": 2}, "shares_within_0.3_eV_of_the_conduction_band_bottom_percent": {"Cl 3p": 2, "the rest": 98}, "shares_of_the_highest_filled_state_percent": {"Cl 3p": 99, "the rest": 1}, "shares_of_the_lowest_empty_state_percent": {"the rest": 100}}, "structure": {"cell": {"a": 8.349, "c": 12.99}, "sites": [["K", "4a", 0, 0, 0.25], ["K", "8h", 0.1644, 0.6644, 0], ["Be", "4b", 0, 0.5, 0.25], ["Cl", "4c", 0, 0, 0], ["Cl", "16l", 0.1376, 0.6376, 0.3429]], "relaxed_in": "r²SCAN+rVV10", "starting_structure": "a calculated one from the Alexandria database"}, "ground_state": {"method": "r²SCAN+rVV10", "program": "our DFT code", "energy_above_hull_meV_per_atom": 0, "magnetic_order": "none"}, "notes_on_the_results": {"notes": ["The highest energy at which K 3p holds most of the states is −11.04 eV, and the next band begins 6.95 eV above that.", "The rest of the states lies in shells that aren't named, such as most elements' outer s, or in no orbital, as between the atoms. At the conduction-band bottom it is so large that the named shells are a poor description. Most metals' empty p shells aren't projected on, so their neighbours' counts and shares take in part of that weight."]}, "run_times": {"this_property": ["Our DFT code, r²SCAN+rVV10 single point with density of states (18 atoms, 4×4×4 k-mesh, 9×9×9 k-mesh for the density of states): 29 s on 16 vCPUs (Intel Xeon)."]}}